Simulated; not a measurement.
{"formula": "ZrPd4In3", "space_group": "P4/mmm", "property": "plasma frequency and Fermi velocity", "method": {"name": "r²SCAN", "program": "The DFT code and BoltzTraP2 26.3.1", "known_error": "In our tests on 28 metals, its plasma frequencies missed the measured ones by 13% in the median and were mostly too high, most of all in the magnets Fe and FeSn, at 1.7 and 2.6 times the measured."}, "notes": ["BoltzTraP2 interpolated the bands from 144 irreducible k-points. The sums over the Fermi surface are at 300 K, without spin–orbit coupling. The plasma frequency is Drude's, unscreened. All electrons are taken to have one mean free path λ, which isn't calculated. Correlations that make electrons heavier are left out."], "values": {"plasma_frequency_eV": 4.71, "rms_fermi_velocity_1e5_m_per_s": 5.69, "resistivity_times_mean_free_path_1e-16_ohm_m2": 13.1, "lowest_plasma_frequency_eV": 4.36, "highest_plasma_frequency_eV": 4.87, "resistivity_times_mean_free_path_along_best_axis_1e-16_ohm_m2": 12.8, "resistivity_times_mean_free_path_along_worst_axis_1e-16_ohm_m2": 13.8}, "structure": {"cell": {"a": 4.649, "c": 6.554}, "sites": [["Zr", "1a", 0, 0, 0], ["Pd", "4i", 0, 0.5, 0.2472], ["In", "1b", 0, 0, 0.5], ["In", "1c", 0.5, 0.5, 0], ["In", "1d", 0.5, 0.5, 0.5]], "relaxed_in": "r²SCAN", "starting_structure": "a calculated one from the Alexandria database"}, "ground_state": {"method": "r²SCAN", "program": "dft", "energy_above_hull_meV_per_atom": 35, "magnetic_order": "none"}, "notes_on_the_results": {"notes": ["The plasma frequency is 4.87 eV in the ab plane and 4.36 along c, with a root mean square of 4.71. On their own k-mesh, these sums have 0.46 states per eV and atom at the Fermi level.", "The resistivity times λ is 12.8 × 10⁻¹⁶ Ω m² in the ab plane and 13.8 along c, with a harmonic mean of 13.1."]}, "run_times": {"this_property": ["r²SCAN single point with band energies, 2 runs (8 atoms, 294 k-points): 14 s (bands at 60 k-points) and 23 s (bands at 144 k-points) on 4 vCPUs (AMD EPYC).", "r²SCAN single point with band energies (8 atoms, 294 k-points, bands at 320 k-points): 13 s on 16 vCPUs (AMD EPYC).", "BoltzTraP2, band interpolation and Boltzmann transport, 2 runs (8 atoms): 6 s (5 bands, 60 irreducible k-points) and 8 s (6 bands, 144 irreducible k-points) on 4 vCPUs (AMD EPYC).", "Together these used 6.9 vCPU-minutes."]}}